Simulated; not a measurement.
{"title": "Selective deposition: binding and first reactions of MoCl₅ [molybdenum pentachloride] on bare NiAl(110)", "notation": "A star marks what is bound to the surface.", "series": [{"series": "Selective deposition: MoCl₅ [molybdenum pentachloride] on each surface", "what_changes": "the surface"}, {"series": "Selective deposition: each precursor on bare NiAl(110)", "what_changes": "the precursor"}], "method": {"slab": "The slab was cut from the bulk crystal, with 4 atomic layers. The lowest 2 are held at the bulk's places. For this record DFT relaxed all but the 32 held atoms of the slab's 64 (Al₃₂Ni₃₂), in a periodic cell of 11.43 by 9.90 Å at 125° (0.92 nm²) that is 25 Å high.", "dft": "Plane-wave PAW DFT, with a cutoff of 510 eV (around which the plane waves fade out), a 3×3 mesh of k-points centred on Γ, Gaussian smearing of 0.2 eV and a dipole correction. Each gas is one molecule in a box, at the same cutoff. Structures were converged on r²SCAN+rVV10's own forces, to 0.03 eV/Å unless a doubt says otherwise, by our optimiser, in which a learned potential only chooses the next point. Each energy is then a single point with a search for lower electronic states, magnetic ones included. The values in optB88-vdW, rev-vdW-DF2 and RPBE are such single points on r²SCAN+rVV10's structures, and not those methods' own minima or saddles. RPBE has no dispersion term, so can put a state that dispersion binds, as it does a large adsorbed molecule, far too high.", "search_for_poses": "Poses of the whole molecule were proposed by the learned potential PET-MAD-S 1.6.0 and another learned potential, from 208 starts and by brief heating. DFT relaxed 6 of the lowest. The bound state is the lowest that stayed whole, of those and of the reactions' own starts, and a lower one may exist.", "search_for_reactions": "The sorts of reaction were chosen by rule, from the molecule's groups and the face's sites. Each was searched with the potential PET-MAD (PET-MAD-S 1.6, learned from r²SCAN without spin), with D3(BJ) added, from many docked starts at a few sites of each kind and from the lowest poses, by climbing from half-made bonds and by driving them. DFT followed the likeliest paths of the likeliest sorts, going by their tops and by how firmly their products are held. A product is its own path's, and a lower one may lie at another site. No barrier was searched for between the gas, the bound state and a path's own start. A lower path, or another reaction altogether, may exist.", "states": "All of these are r²SCAN+rVV10's, unless a key names another method. An atom's number is its place in the cell, and a bonded neighbour is any atom within about 1.3 times the sum of the covalent radii, which at a saddle can be a mere contact. Energies count from the surface before the step, with any arriving gas far away. An imaginary wavenumber is from DFT's curvature along a direction that the optimiser's model gave, so its size is a lower limit. Atoms' moments are Hirshfeld's. Where a molecule has no bound empty level, its LUMO is a state of its box. The dipole is the whole cell's, and is positive where its positive end is on top. Positions are those of the molecule and the atoms that hold it, with the vacuum along +z."}, "known_errors": ["This method's transition states missed our check against measurements: r²SCAN+rVV10 put 18 of 19, mostly of small molecules on silicon and metals, lower against the gas than experiments do, and was off by 0.38 eV on average (76% of their mean size, or 3.7 decades in a rate at 250 °C), and rev-vdW-DF2 by 0.30 eV (59%). A second check judged r²SCAN+rVV10's mean errors by pass marks that we fixed beforehand. Its measurements are mostly of small molecules, and its desorptions mostly of weakly bound ones, near 200 K. The 55 free-energy barriers to desorption from metals were 22% off, mostly too high, which passes, but is no better than guessing one value for all (rev-vdW-DF2 was 30% off, mostly too low, and misses). Without Au and Ag r²SCAN+rVV10's error is 32%, which would miss. The 31 on bare oxides and graphite were 18% off, which passes (rev-vdW-DF2 was 29% off, and misses). The 20 prefactors of desorption were 1.5 decades off, mostly too high, which only just passes, but is no better than guessing one value for all. The 16 free-energy barriers to a first reaction on metals were 26% off, mostly too low, which misses (rev-vdW-DF2 was 26% off, mostly too low, and misses). The 14 free-energy barriers to a layer's decomposition on metals were 51% off, mostly too high, which misses, and is no better than guessing one value for all (rev-vdW-DF2 was 50% off, and misses). The worst was four times too high, in a perfect layer that left its fragments no free site, and 3 more layers gave no value. The 10 chances that a precursor reacts at a collision were 4.2 decades off, too high in 8, which misses, and is no better than guessing one value for all (rev-vdW-DF2 was 4.0 decades off, too high in 8, and misses). About half of those references are our estimates from the dose that saturates a face, whereas the calculation is for its best site. The 12 chances that H₂ or CH₄ reacts at a collision with a metal were 1.6 decades off, too high in 12, which passes (rev-vdW-DF2 was 1.0 decades off, too high in 10, and passes). The 43 full layers' densities were 27% off, which misses. On metals the outcome was right for 42 of 43 molecules that react on heating, and 18 of 27 that leave whole, which misses. Another 5 of its slowest cases hadn't ended. No rate was checked for a precursor of Mo, Ru or Hf, on a native oxide, or for any precursor on a layer.", "In r²SCAN+rVV10, 39 bound states moved by 0.02 eV on average (1% of the binding), and by 0.2 eV at most. The tops of 34 fastest reactions moved by 0.11 eV (11% of the barrier): four were lower by 0.1 to 0.5 eV, and three were higher, the worst by 0.8 and 1.2 eV. Once a slower reaction's top fell by 0.5 eV, which made it the fastest. Both searches share their potentials and their rules for sites, so they can miss the same path.", "Outside the rates, energies are electronic ones, extrapolated to no smearing, with no zero-point, thermal or entropy terms and no spin–orbit coupling. They hold for this slab and coverage, and the slab's size wasn't varied for this case.", "The face is one ideal slab, without steps, defects or impurities other than any that its description names, and it carries one such molecule in each cell.", "These are calculated steps on ideal slabs, and no forecast of whether or where a film grows, even where the methods agree. A rule that we built on such steps called 22 of 50 published cases of selective deposition rightly (44%), where always saying “no selectivity” gets 25."], "binding": {"value": {"quantity": "adsorption energy, which is negative where it binds. With its sign turned it's the barrier to desorption, if none lies in the way of adsorption", "eV": {"r²SCAN+rVV10": -3.66, "optB88-vdW": -3.23, "rev-vdW-DF2": -3.08, "RPBE": -1.6}, "agreement": "The slab's 3 methods with dispersion agree on the sign, and span 0.58 eV, or 16% of r²SCAN+rVV10's value. RPBE, without dispersion, has the same sign as r²SCAN+rVV10."}, "relaxed_poses_above_the_lowest_in_r²SCAN+rVV10_eV": "0.00, 0.00, 0.00, 0.29, 0.29, 0.29. These are the relaxations' own energies, before any search for a lower magnetic state.", "held_by": "4 bonds between its Cl and the face's Al, 1 bond between its Mo and the face's Ni and 4 bonds between its Mo and the face's Al", "shortest_distances_Å": {"its Cl to the face's Al": 2.3, "its Mo to the face's Ni": 2.59, "its Mo to the face's Al": 3.3}, "its_most_stretched_bond": "Mo–Cl, by 11%", "states": {"the surface alone": {"bonded_neighbours_Å": {"Al59": "Ni51 2.48, Ni53 2.48, Ni56 2.48, Ni54 2.48, Ni40 2.56, Ni38 2.56, Al57 2.86, Al61 2.86, Al46 2.91, Al43 2.91", "Al62": "Ni55 2.48, Ni49 2.48, Ni56 2.48, Ni54 2.48, Ni39 2.56, Ni33 2.56, Al64 2.86, Al60 2.86, Al46 2.91, Al47 2.91"}, "bader_charges_e": {"Al59": 1.51, "Al62": 1.51}, "work_function_eV": 4.87, "dipole_e_Å": 0.08}, "the free molecule": {"bonded_neighbours_Å": {"Mo65": "Cl70 2.22, Cl69 2.24, Cl66 2.24, Cl68 2.31, Cl67 2.31", "Cl66": "Mo65 2.24", "Cl67": "Mo65 2.31"}, "bader_charges_e": {"Mo65": 2.08, "Cl66": -0.39, "Cl67": -0.46}, "moments_muB": {"molecule": 1.0, "Mo65": 0.79}, "homo_lumo_gap_eV": {"r²SCAN+rVV10": 0.49}}, "the bound molecule": {"bonded_neighbours_Å": {"Al59": "Cl67 2.30, Ni51 2.50, Ni54 2.50, Ni53 2.51, Ni56 2.54, Ni40 2.63, Ni38 2.65, Al57 2.87, Al61 2.90, Al46 3.02, Al43 3.04, Mo65 3.30", "Al62": "Cl66 2.30, Ni55 2.50, Ni54 2.50, Ni49 2.51, Ni56 2.54, Ni33 2.63, Ni39 2.65, Al60 2.87, Al64 2.90, Al46 3.02, Al47 3.04, Mo65 3.30", "Mo65": "Cl70 2.34, Cl69 2.49, Cl68 2.49, Cl67 2.49, Cl66 2.49, Ni54 2.59, Al57 3.30, Al60 3.30, Al62 3.30, Al59 3.30", "Cl66": "Al62 2.30, Mo65 2.49", "Cl67": "Al59 2.30, Mo65 2.49"}, "bader_charges_e": {"Al59": 1.85, "Al62": 1.85, "Mo65": 1.52, "Cl66": -0.73, "Cl67": -0.73, "sum over the atoms from the gas": -1.92}, "moments_muB": {"cell": 2.61, "Al59": 0.0, "Al62": 0.0, "Mo65": 2.17, "Cl66": 0.05, "Cl67": 0.05}, "work_function_eV": 6.06, "dipole_e_Å": -0.53}}, "vibrations": {"method": "r²SCAN+rVV10, harmonic, with imaginary wavenumbers written as negative", "moving_atoms": "Cl5Mo", "zero_point_energy_less_the_reactants_eV": 0.01, "wavenumbers_per_cm": [350, 271, 271, 254, 248, 234, 217, 214, 213, 132, 114, 105, 102, 82, 81, 49, 45, 41]}, "positions_Å": "Al57 4.28 6.07 12.28; Al59 7.15 6.07 12.28; Al60 4.28 10.09 12.28; Al62 7.15 10.09 12.28; Mo65 5.71 8.08 14.47; Cl66 7.43 9.88 14.55; Cl67 7.43 6.28 14.55; Cl68 4.00 9.88 14.56; Cl69 4.00 6.28 14.56; Cl70 5.72 8.08 16.81"}, "reactions": [{"sort": "scission of its Mo–Cl bond", "equation": "MoCl₅ → MoCl₄* + Cl*", "reacting_bonds": {"where_the_path's_search_began": "with the molecule's Mo brought to a Ni atom bonded to six Al and four Ni, and its Cl to an Al atom bonded to six Ni", "bonds_to_break": ["Mo65–Cl68"], "pairs_that_the_search_drew_together": ["Mo65–Ni51", "Cl68–Al58"]}, "outcome": "No barrier was found along this path. DFT followed it downhill to the reacted state. It starts 3.38 eV below the reactants apart, with the gas's nearest atom 2.3 Å from one of the surface's. That took a rough scan of the bonds' lengths out of a shallow minimum, which rose by no more than 0.02 eV. The product has a lower form, which a learned potential found and DFT relaxed, and the way to it wasn't calculated. The reaction energy is that form's.", "doubts": ["Some of these results are doubtful; see the notes after them."], "values": [{"quantity": "reaction energy with all the products on the surface, from the reactants apart", "eV": {"r²SCAN+rVV10": -3.84, "optB88-vdW": -3.27, "rev-vdW-DF2": -3.27, "RPBE": -1.51}, "agreement": "The slab's 3 methods with dispersion agree on the sign, and span 0.57 eV, or 15% of r²SCAN+rVV10's value. RPBE, without dispersion, has the same sign as r²SCAN+rVV10."}], "states": [{"state": "the path's start", "is": "a minimum", "energy_eV": -3.38, "lengths_Å": {"Mo65–Cl68": 2.74, "Mo65–Ni51": 2.55, "Cl68–Al58": 2.34}, "bonded_neighbours_Å": {"Ni51": "Al41 2.32, Al43 2.43, Al57 2.45, Al64 2.49, Al59 2.55, Al58 2.61, Mo65 2.55, Ni38 2.73, Ni35 2.73", "Al58": "Cl68 2.34, Ni52 2.43, Ni50 2.45, Ni37 2.53, Ni53 2.54, Ni35 2.54, Ni51 2.61, Al64 2.89, Al60 2.89, Al43 2.94, Al42 2.94", "Mo65": "Cl70 2.32, Cl67 2.36, Cl66 2.45, Cl69 2.47, Cl68 2.74, Ni51 2.55, Ni49 2.98, Al64 2.97, Al57 3.07", "Cl68": "Al58 2.34, Ni53 2.56, Mo65 2.74"}, "bader_charges_e": {"Ni51": -1.85, "Al58": 1.81, "Mo65": 1.44, "Cl68": -0.72, "sum over the atoms from the gas": -1.75}, "moments_muB": {"cell": 2.25, "Ni51": 0.21, "Al58": -0.01, "Mo65": 1.86, "Cl68": 0.01}, "work_function_eV": 5.72, "dipole_e_Å": -0.36, "other_bonds_since_the_reactants": "Ni49–Mo65, Ni49–Cl67, Ni53–Cl68, Al57–Mo65, Al57–Cl69, Al64–Mo65 and Al64–Cl66 formed"}, {"state": "the path's end", "is": "a minimum", "energy_eV": -3.74, "lengths_Å": {"Mo65–Cl68": 4.26, "Mo65–Ni51": 2.41, "Cl68–Al58": 2.52}, "bonded_neighbours_Å": {"Ni51": "Al41 2.40, Al43 2.48, Al57 2.48, Al64 2.51, Al59 2.51, Al58 2.53, Mo65 2.41", "Al58": "Ni50 2.46, Ni52 2.47, Ni37 2.50, Ni35 2.51, Ni51 2.53, Ni53 2.53, Cl68 2.52, Al64 2.83, Al43 2.87, Al60 2.93, Al42 2.95", "Mo65": "Cl70 2.28, Cl67 2.37, Cl66 2.44, Cl69 2.45, Ni51 2.41, Ni49 2.92, Al57 2.93, Al64 3.02", "Cl68": "Al60 2.36, Al58 2.52, Ni53 2.40"}, "bader_charges_e": {"Ni51": -1.88, "Al58": 1.78, "Mo65": 1.31, "Cl68": -0.79, "sum over the atoms from the gas": -1.97}, "moments_muB": {"cell": 1.84, "Ni51": 0.2, "Al58": -0.01, "Mo65": 1.5, "Cl68": 0.0}, "work_function_eV": 5.22, "dipole_e_Å": -0.1, "other_bonds_since_the_reactants": "Ni49–Mo65, Ni49–Cl67, Ni53–Cl68, Al57–Mo65, Al57–Cl69, Al60–Cl68, Al64–Mo65 and Al64–Cl66 formed"}, {"state": "the settled product", "bonded_neighbours_Å": {"Ni51": "Mo65 2.38, Al41 2.41, Al43 2.47, Al58 2.49, Al59 2.51, Al64 2.51, Al57 2.52", "Al58": "Ni52 2.45, Ni50 2.45, Ni35 2.49, Ni51 2.49, Ni37 2.50, Ni53 2.52, Al64 2.84, Al43 2.86, Al60 2.86, Al42 2.92", "Mo65": "Cl70 2.29, Cl67 2.38, Cl66 2.44, Cl69 2.44, Ni51 2.38, Ni49 2.93, Al64 2.99, Al57 2.99", "Cl68": "Al60 2.32, Ni55 2.39, Ni53 2.42"}, "bader_charges_e": {"Ni51": -1.84, "Al58": 1.61, "Mo65": 1.32, "Cl68": -0.71}, "moments_muB": {"cell": 1.81, "Ni51": 0.21, "Al58": -0.01, "Mo65": 1.49, "Cl68": 0.0}, "work_function_eV": 5.21, "dipole_e_Å": -0.1}], "positions_Å": {"the settled product": "Al41 4.26 4.04 10.06; Al43 7.14 4.03 10.05; Ni49 2.87 4.03 12.13; Ni51 5.67 4.03 12.02; Ni53 8.60 4.06 11.95; Ni55 11.39 4.06 11.95; Al57 4.31 6.14 12.22; Al58 7.14 2.01 12.07; Al59 7.17 6.04 12.11; Al60 10.00 1.87 12.11; Al64 4.31 1.92 12.23; Mo65 4.88 4.03 14.27; Cl66 4.65 1.63 14.55; Cl67 2.49 4.04 14.39; Cl68 10.03 3.44 13.81; Cl69 4.66 6.45 14.53; Cl70 6.72 4.03 15.62"}, "notes_on_the_results": {"doubts": ["Its path starts from a shallow minimum 0.29 eV above the bound molecule in r²SCAN+rVV10, so a molecule that has settled needs at least that much."]}}], "rates": {"about": "Rates are by transition-state theory, from each named method's energies on r²SCAN+rVV10's structures, with a value for each temperature. The spread is the range of the methods' logarithms. rev-vdW-DF2 and optB88-vdW are close kin, so their agreement shows little. Gases are ideal, with their translation, rigid rotation, symmetry number and spin. Calculated vibrations are r²SCAN+rVV10's harmonic ones, of the whole molecule and of the surface's light atoms that it engages. A small imaginary one counts as real, and any under 50 cm⁻¹ is raised to that. Every site is taken to cover 0.2 nm², to match the calculated one, to ignore its neighbours and to trap each molecule that strikes it while it's empty. Desorption follows from that by detailed balance. “At once” marks a constant over kT/h, about 10¹³ s⁻¹, where this theory fails and no spread is given. A reaction's rate is how fast an unreacted site is converted for good, if that were its only reaction. A product can fall back until its by-product leaves, or until a further step uses it up, which is assumed to take a second. Only the time that a site spends unreacted is counted, so a rate can exceed that step's. A reaction with no barrier, whose product lies below the bound molecule, is taken straight from the gas, with no wait as that molecule, so its rate is an upper limit. The rate includes the wait for a molecule, so it can't exceed the collisions, and methods that all reach that limit may still differ on the barrier. Tunnelling, other conformers and a weakly bound molecule's free gliding are left out, so the spread isn't the whole error. These are single steps on an ideal face, and not rates of growth.", "celsius": [150, 250, 350, 450], "gas_pressure_Pa": 10, "log10_collisions_with_a_site_per_second": [4.2, 4.1, 4.1, 4.1], "the_whole_molecule": {"vibrations": "calculated", "entropy_of_adsorption_J_per_mol_K_at_250_C_and_1_bar": -189, "desorption": {"log10_prefactor_per_second_at_250_C": 17.8, "arrhenius_activation_energy_eV_at_250_C": {"r²SCAN+rVV10": 3.56, "rev-vdW-DF2": 2.97, "optB88-vdW": 3.12}, "log10_rate_constant_per_second": {"r²SCAN+rVV10": [-24.6, -16.5, -11.0, -7.1], "rev-vdW-DF2": [-17.6, -10.8, -6.2, -3.0], "optB88-vdW": [-19.4, -12.3, -7.4, -4.0], "spread": [7.0, 5.7, 4.8, 4.1]}}, "log10_share_of_sites_taken_if_it_did_not_react": {"r²SCAN+rVV10": [0.0, 0.0, 0.0, 0.0], "rev-vdW-DF2": [0.0, 0.0, 0.0, 0.0], "optB88-vdW": [0.0, 0.0, 0.0, 0.0], "spread": [0.0, 0.0, 0.0, 0.0]}}, "reactions": [{"equation": "MoCl₅ → MoCl₄* + Cl*", "note": "No barrier was found on the path to its product, so its rate is an upper limit.", "vibrations": "calculated", "log10_chance_that_a_colliding_molecule_reacts_before_it_leaves": {"r²SCAN+rVV10": [0.0, 0.0, 0.0, 0.0], "rev-vdW-DF2": [0.0, 0.0, 0.0, 0.0], "optB88-vdW": [0.0, 0.0, 0.0, 0.0], "spread": [0.0, 0.0, 0.0, 0.0]}, "log10_rate_per_site_per_second": {"r²SCAN+rVV10": [4.2, 4.1, 4.1, 4.1], "rev-vdW-DF2": [4.2, 4.1, 4.1, 4.1], "optB88-vdW": [4.2, 4.1, 4.1, 4.1], "spread": [0.0, 0.0, 0.0, 0.0]}}]}, "run_times": ["placing of the adsorbate's starts, by geometry alone: 3 s on 4 vCPUs (AMD EPYC).", "relaxations with a learned potential, and not DFT, 2 runs (70 atoms): 1 to 19 s each on one shared H100.", "anneals by molecular dynamics, and relaxations with a learned potential, and not DFT, 2 runs (70 atoms): 37 to 64 s each on one shared H100.", "search for poses with the learned potential PET-MAD-S 1.6.0 and D3 (70 atoms): 857 s on 16 vCPUs (AMD EPYC).", "r²SCAN+rVV10 relaxation, with the learned potential PET-MAD choosing the steps, 8 runs (64 to 70 atoms): 89 to 2,687 s each on 16 vCPUs (AMD EPYC, Intel Xeon).", "r²SCAN+rVV10 single point, with a search for lower electronic states, 5 runs (64 to 70 atoms): 252 to 757 s each on 16 vCPUs (AMD EPYC, Intel Xeon).", "r²SCAN+rVV10 relaxation of a molecule in the DFT code, with the learned potential PET-MAD choosing the steps (6 atoms): 102 s on 8 vCPUs (AMD EPYC).", "r²SCAN+rVV10 single point of a molecule in the DFT code, with a search for lower electronic states (6 atoms): 49 s on 8 vCPUs (AMD EPYC).", "search for the step's paths with the learned potential PET-MAD and D3(BJ) (70 atoms): 1,715 s on 16 vCPUs (Intel Xeon).", "r²SCAN+rVV10 search for saddles and their ends in the DFT code, with the learned potential PET-MAD choosing the steps (70 atoms): 2,266 s on 32 vCPUs (Intel Xeon).", "rev-vdW-DF2 single point, with a search for lower electronic states, 3 runs (64 to 70 atoms): 150 to 344 s each on 16 vCPUs (AMD EPYC, Intel Xeon).", "optB88-vdW single point, with a search for lower electronic states, 3 runs (64 to 70 atoms): 176 to 411 s each on 16 vCPUs (AMD EPYC, Intel Xeon).", "RPBE single point, with a search for lower electronic states, 3 runs (64 to 70 atoms): 328 to 407 s each on 16 vCPUs (Intel Xeon).", "rev-vdW-DF2 single point of a molecule in the DFT code, with a search for lower electronic states (6 atoms): 35 s on 8 vCPUs (AMD EPYC).", "optB88-vdW single point of a molecule in the DFT code, with a search for lower electronic states (6 atoms): 52 s on 8 vCPUs (AMD EPYC).", "RPBE single point of a molecule in the DFT code, with a search for lower electronic states (6 atoms): 34 s on 8 vCPUs (Intel Xeon).", "rev-vdW-DF2 single points on 2 structures in the DFT code, with a search for lower electronic states (70 atoms): 333 s on 16 vCPUs (AMD EPYC).", "optB88-vdW single points on 2 structures in the DFT code, with a search for lower electronic states (70 atoms): 895 s on 16 vCPUs (Intel Xeon).", "RPBE single points on 2 structures in the DFT code, with a search for lower electronic states (70 atoms): 815 s on 16 vCPUs (Intel Xeon).", "r²SCAN+rVV10 force constants by finite differences in the DFT code, 2 runs (70 atoms): 5,769 to 8,160 s each on 16 vCPUs (Intel Xeon).", "r²SCAN+rVV10 force constants by finite differences in the DFT code (6 atoms): 429 s on 8 vCPUs (AMD EPYC)."]}